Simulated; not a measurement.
{"series": "HfO2 with 2n La on cation sites and n anion vacancies, in a cell of 32 formula units, as a (111) film at -2% strain", "what_changes": "the number n", "about": "These values are gathered from the members' own records, and the series may have further members that aren't given here. A pair of members is compared in the methods that have both. The methods disagree on it if two put it in opposite orders, each by more than any stated margin, and it's otherwise too close to tell if one is within that margin. Signs are counted likewise. A percentage is null where the mean size is within the margin. Agreement between methods doesn't show that they're right.", "quantities": [{"quantity": "the best-oriented polar phase's energy over that of the polar phase in the film's named orientation, in meV per formula unit", "methods_and_checks": ["DFT, from structures that the learned potential PET-MAD proposed. Each semilocal functional has its own relaxations, and any other method is a single point on those of r²SCAN+rVV10. A film is a bulk cell, strained from its own composition's stress-free polar phase. This phase takes its lowest orientation on that plane in r²SCAN+rVV10, while the polar one that it's set against isn't turned. The other methods mostly keep that orientation, which needn't be their lowest. The nearest checks against measurements follow, for r²SCAN+rVV10. The tetragonal phase's energy over the monoclinic's at 0 K, against the heats of that change in hot HfO2 and ZrO2: 28% too high on 2 values (mark 30%); the change is 98% off. This missed our marks. Whether the dopants with which one lab found a high remanent polarisation (Y, La, Sr, Ba, Nd, Sm and Er) favour polar over monoclinic HfO2, at 6.25%, more than those with a low one (Al, Ga, In, Mg, Co and Ni): 42 of 42 pairs go the right way. This met our marks. The order within either group wasn't tested. Which way HfO2's phases move with more Y, Sr, Ba, Mg or Ce, against experiment: 5 of 6 go the right way. This met our marks. The wrong one is Mg's."], "members": [{"member": "n = 0 (Hf32O64)", "r²SCAN+rVV10": 0.0, "r²SCAN": 0.0, "PBEsol": 0.0, "LDA": 0.0, "HSE06": 0.0}, {"member": "n = 1 (Hf30La2O63)", "r²SCAN+rVV10": -0.4, "r²SCAN": -0.7, "PBEsol": -1.0, "LDA": 0.2, "HSE06": -2.8}, {"member": "n = 2 (Hf28La4O62)", "note": "No value, as the polar phase distorted past our own limits for counting it as that phase, or changed its variant."}], "agreement": {"margin": 2.0, "all methods": {"on_each_member's_sign": {"agree": 0, "disagree": 0, "too_close_to_tell": 2}, "on_each_pair's_order": {"agree": 0, "disagree": 0, "too_close_to_tell": 1}}, "r²SCAN against r²SCAN+rVV10": {"on_each_member's_sign": {"agree": 0, "disagree": 0, "too_close_to_tell": 2}, "on_each_pair's_order": {"agree": 0, "disagree": 0, "too_close_to_tell": 1}, "mean_difference": -0.15, "mean_absolute_difference_as_percent_of_the_mean_size": null, "mean_absolute_difference_in_changes_between_members_as_percent_of_their_mean_size": null}, "PBEsol against r²SCAN+rVV10": {"on_each_member's_sign": {"agree": 0, "disagree": 0, "too_close_to_tell": 2}, "on_each_pair's_order": {"agree": 0, "disagree": 0, "too_close_to_tell": 1}, "mean_difference": -0.3, "mean_absolute_difference_as_percent_of_the_mean_size": null, "mean_absolute_difference_in_changes_between_members_as_percent_of_their_mean_size": null}, "LDA against r²SCAN+rVV10": {"on_each_member's_sign": {"agree": 0, "disagree": 0, "too_close_to_tell": 2}, "on_each_pair's_order": {"agree": 0, "disagree": 0, "too_close_to_tell": 1}, "mean_difference": 0.3, "mean_absolute_difference_as_percent_of_the_mean_size": null, "mean_absolute_difference_in_changes_between_members_as_percent_of_their_mean_size": null}, "HSE06 against r²SCAN+rVV10": {"on_each_member's_sign": {"agree": 0, "disagree": 0, "too_close_to_tell": 2}, "on_each_pair's_order": {"agree": 0, "disagree": 0, "too_close_to_tell": 1}, "mean_difference": -1.2, "mean_absolute_difference_as_percent_of_the_mean_size": null, "mean_absolute_difference_in_changes_between_members_as_percent_of_their_mean_size": null}}}, {"quantity": "the polar phase's gap, in eV", "methods_and_checks": ["DFT, from structures that the learned potential PET-MAD proposed. Each semilocal functional has its own relaxations, and any other method is a single point on those of r²SCAN+rVV10. A film is a bulk cell, strained from its own composition's stress-free polar phase. The gap counts a defect's level. The nearest checks against measurements follow. The HSE06 gap, against a film of Hf0.5Zr0.5O2: 6% too high on 1 value (mark 10%). This met our marks."], "members": [{"member": "n = 0 (Hf32O64)", "r²SCAN+rVV10": 4.98, "r²SCAN": 4.98, "PBEsol": 4.38, "LDA": 4.36, "HSE06": 6.15}, {"member": "n = 1 (Hf30La2O63)", "r²SCAN+rVV10": 3.99, "r²SCAN": 4.21, "PBEsol": 3.51, "LDA": 3.46, "HSE06": 5.06}, {"member": "n = 2 (Hf28La4O62)", "note": "No value, as the polar phase distorted past our own limits for counting it as that phase, or changed its variant."}], "agreement": {"margin": 0.03, "all methods": {"on_each_member's_sign": {"agree": 2, "disagree": 0}, "on_each_pair's_order": {"agree": 1, "disagree": 0}}, "r²SCAN against r²SCAN+rVV10": {"on_each_member's_sign": {"agree": 2, "disagree": 0}, "on_each_pair's_order": {"agree": 1, "disagree": 0}, "mean_difference": 0.11, "mean_absolute_difference_as_percent_of_the_mean_size": 2.5, "mean_absolute_difference_in_changes_between_members_as_percent_of_their_mean_size": 22.2}, "PBEsol against r²SCAN+rVV10": {"on_each_member's_sign": {"agree": 2, "disagree": 0}, "on_each_pair's_order": {"agree": 1, "disagree": 0}, "mean_difference": -0.54, "mean_absolute_difference_as_percent_of_the_mean_size": 12.0, "mean_absolute_difference_in_changes_between_members_as_percent_of_their_mean_size": 12.1}, "LDA against r²SCAN+rVV10": {"on_each_member's_sign": {"agree": 2, "disagree": 0}, "on_each_pair's_order": {"agree": 1, "disagree": 0}, "mean_difference": -0.575, "mean_absolute_difference_as_percent_of_the_mean_size": 12.8, "mean_absolute_difference_in_changes_between_members_as_percent_of_their_mean_size": 9.1}, "HSE06 against r²SCAN+rVV10": {"on_each_member's_sign": {"agree": 2, "disagree": 0}, "on_each_pair's_order": {"agree": 1, "disagree": 0}, "mean_difference": 1.12, "mean_absolute_difference_as_percent_of_the_mean_size": 25.0, "mean_absolute_difference_in_changes_between_members_as_percent_of_their_mean_size": 10.1}}}, {"quantity": "the barrier to uniform reversal by the tetragonal structure, in meV per formula unit", "methods_and_checks": ["DFT, from structures that the learned potential PET-MAD proposed. Each semilocal functional has its own relaxations, and any other method is a single point on those of r²SCAN+rVV10. A film is a bulk cell, strained from its own composition's stress-free polar phase. A barrier is its top over the starting state, so it leaves out the larger climb from any lower structure on the way. Barriers have no measured values. The nearest checks against measurements follow, for r²SCAN+rVV10. The steepest slope of a uniform reversal's energy against its polarisation, on the route where it's least, against the coercive fields along c of (111) HfO2 films with Ce, Y or Zr: 7.7 times as large on 5 values (mark 50%). This missed our marks. Films switch by nuclei and moving walls."], "members": [{"member": "n = 0 (Hf32O64)", "r²SCAN+rVV10": 70.5, "r²SCAN": 64.4, "PBEsol": 64.6, "LDA": 67.0, "HSE06": 55.2}, {"member": "n = 1 (Hf30La2O63)", "r²SCAN+rVV10": 72.6, "r²SCAN": 69.8, "PBEsol": 63.6, "LDA": 65.2, "HSE06": 58.4}, {"member": "n = 2 (Hf28La4O62)", "note": "No value, as the polar phase distorted past our own limits for counting it as that phase, or changed its variant."}], "agreement": {"margin": 2.0, "all methods": {"on_each_member's_sign": {"agree": 2, "disagree": 0}, "on_each_pair's_order": {"agree": 0, "disagree": 0, "too_close_to_tell": 1}}, "r²SCAN against r²SCAN+rVV10": {"on_each_member's_sign": {"agree": 2, "disagree": 0}, "on_each_pair's_order": {"agree": 1, "disagree": 0}, "mean_difference": -4.45, "mean_absolute_difference_as_percent_of_the_mean_size": 6.2, "mean_absolute_difference_in_changes_between_members_as_percent_of_their_mean_size": 157.1}, "PBEsol against r²SCAN+rVV10": {"on_each_member's_sign": {"agree": 2, "disagree": 0}, "on_each_pair's_order": {"agree": 0, "disagree": 0, "too_close_to_tell": 1}, "mean_difference": -7.45, "mean_absolute_difference_as_percent_of_the_mean_size": 10.4, "mean_absolute_difference_in_changes_between_members_as_percent_of_their_mean_size": 147.6}, "LDA against r²SCAN+rVV10": {"on_each_member's_sign": {"agree": 2, "disagree": 0}, "on_each_pair's_order": {"agree": 0, "disagree": 0, "too_close_to_tell": 1}, "mean_difference": -5.45, "mean_absolute_difference_as_percent_of_the_mean_size": 7.6, "mean_absolute_difference_in_changes_between_members_as_percent_of_their_mean_size": 185.7}, "HSE06 against r²SCAN+rVV10": {"on_each_member's_sign": {"agree": 2, "disagree": 0}, "on_each_pair's_order": {"agree": 1, "disagree": 0}, "mean_difference": -14.7, "mean_absolute_difference_as_percent_of_the_mean_size": 20.6, "mean_absolute_difference_in_changes_between_members_as_percent_of_their_mean_size": 52.4}}}, {"quantity": "the barrier to uniform reversal across the cation planes, in meV per formula unit", "methods_and_checks": ["DFT, from structures that the learned potential PET-MAD proposed. Each semilocal functional has its own relaxations, and any other method is a single point on those of r²SCAN+rVV10. A film is a bulk cell, strained from its own composition's stress-free polar phase. A barrier is its top over the starting state, so it leaves out the larger climb from any lower structure on the way. Barriers have no measured values. The nearest checks against measurements follow, for r²SCAN+rVV10. The steepest slope of a uniform reversal's energy against its polarisation, on the route where it's least, against the coercive fields along c of (111) HfO2 films with Ce, Y or Zr: 7.7 times as large on 5 values (mark 50%). This missed our marks. Films switch by nuclei and moving walls."], "members": [{"member": "n = 0 (Hf32O64)", "r²SCAN+rVV10": 151.6, "r²SCAN": 165.8, "PBEsol": 155.3, "LDA": 151.5, "HSE06": 179.3}, {"member": "n = 1 (Hf30La2O63)", "r²SCAN+rVV10": 141.1, "r²SCAN": 154.8, "PBEsol": 142.4, "LDA": 138.9, "HSE06": 165.3}, {"member": "n = 2 (Hf28La4O62)", "note": "No value, as the polar phase distorted past our own limits for counting it as that phase, or changed its variant."}], "agreement": {"margin": 2.0, "all methods": {"on_each_member's_sign": {"agree": 2, "disagree": 0}, "on_each_pair's_order": {"agree": 1, "disagree": 0}}, "r²SCAN against r²SCAN+rVV10": {"on_each_member's_sign": {"agree": 2, "disagree": 0}, "on_each_pair's_order": {"agree": 1, "disagree": 0}, "mean_difference": 14.0, "mean_absolute_difference_as_percent_of_the_mean_size": 9.5, "mean_absolute_difference_in_changes_between_members_as_percent_of_their_mean_size": 4.8}, "PBEsol against r²SCAN+rVV10": {"on_each_member's_sign": {"agree": 2, "disagree": 0}, "on_each_pair's_order": {"agree": 1, "disagree": 0}, "mean_difference": 2.5, "mean_absolute_difference_as_percent_of_the_mean_size": 1.7, "mean_absolute_difference_in_changes_between_members_as_percent_of_their_mean_size": 22.9}, "LDA against r²SCAN+rVV10": {"on_each_member's_sign": {"agree": 2, "disagree": 0}, "on_each_pair's_order": {"agree": 1, "disagree": 0}, "mean_difference": -1.15, "mean_absolute_difference_as_percent_of_the_mean_size": 0.8, "mean_absolute_difference_in_changes_between_members_as_percent_of_their_mean_size": 20.0}, "HSE06 against r²SCAN+rVV10": {"on_each_member's_sign": {"agree": 2, "disagree": 0}, "on_each_pair's_order": {"agree": 1, "disagree": 0}, "mean_difference": 26.0, "mean_absolute_difference_as_percent_of_the_mean_size": 17.7, "mean_absolute_difference_in_changes_between_members_as_percent_of_their_mean_size": 33.3}}}, {"quantity": "the barrier on the lowest free path found, in meV per formula unit", "methods_and_checks": ["DFT, from structures that the learned potential PET-MAD proposed. Each semilocal functional has its own relaxations, and any other method is a single point on those of r²SCAN+rVV10. A film is a bulk cell, strained from its own composition's stress-free polar phase. A barrier is its top over the starting state, so it leaves out the larger climb from any lower structure on the way. On a free path the rows of atoms needn't reverse in step, so its barrier depends on the cell's size. The main method is r²SCAN+rVV10. The other methods have only the saddle that is highest in the main one. Barriers have no measured values. The nearest checks against measurements follow, for r²SCAN+rVV10. The steepest slope of a uniform reversal's energy against its polarisation, on the route where it's least, against the coercive fields along c of (111) HfO2 films with Ce, Y or Zr: 7.7 times as large on 5 values (mark 50%). This missed our marks. Films switch by nuclei and moving walls."], "members": [{"member": "n = 0 (Hf32O64)", "r²SCAN+rVV10": 29.3, "r²SCAN": 29.5, "PBEsol": 27.0, "LDA": 29.1, "HSE06": 28.5}, {"member": "n = 1 (Hf30La2O63)", "r²SCAN+rVV10": 32.2, "r²SCAN": 37.9, "PBEsol": 33.1, "LDA": 32.0, "HSE06": 40.0}, {"member": "n = 2 (Hf28La4O62)", "note": "No value, as the polar phase distorted past our own limits for counting it as that phase, or changed its variant."}], "agreement": {"margin": 2.0, "all methods": {"on_each_member's_sign": {"agree": 2, "disagree": 0}, "on_each_pair's_order": {"agree": 1, "disagree": 0}}, "r²SCAN against r²SCAN+rVV10": {"on_each_member's_sign": {"agree": 2, "disagree": 0}, "on_each_pair's_order": {"agree": 1, "disagree": 0}, "mean_difference": 2.95, "mean_absolute_difference_as_percent_of_the_mean_size": 9.6, "mean_absolute_difference_in_changes_between_members_as_percent_of_their_mean_size": 189.7}, "PBEsol against r²SCAN+rVV10": {"on_each_member's_sign": {"agree": 2, "disagree": 0}, "on_each_pair's_order": {"agree": 1, "disagree": 0}, "mean_difference": -0.7, "mean_absolute_difference_as_percent_of_the_mean_size": 5.2, "mean_absolute_difference_in_changes_between_members_as_percent_of_their_mean_size": 110.3}, "LDA against r²SCAN+rVV10": {"on_each_member's_sign": {"agree": 2, "disagree": 0}, "on_each_pair's_order": {"agree": 1, "disagree": 0}, "mean_difference": -0.2, "mean_absolute_difference_as_percent_of_the_mean_size": 0.7, "mean_absolute_difference_in_changes_between_members_as_percent_of_their_mean_size": 0.0}, "HSE06 against r²SCAN+rVV10": {"on_each_member's_sign": {"agree": 2, "disagree": 0}, "on_each_pair's_order": {"agree": 1, "disagree": 0}, "mean_difference": 3.5, "mean_absolute_difference_as_percent_of_the_mean_size": 14.0, "mean_absolute_difference_in_changes_between_members_as_percent_of_their_mean_size": 296.6}}}, {"quantity": "the polarisation that reverses by the tetragonal structure, in μC/cm²", "methods_and_checks": ["DFT, from structures that the learned potential PET-MAD proposed. Each semilocal functional has its own relaxations, and any other method is a single point on those of r²SCAN+rVV10. A film is a bulk cell, strained from its own composition's stress-free polar phase. The nearest checks against measurements follow, for r²SCAN+rVV10. The polarisation by the tetragonal route, against spontaneous ones inferred from Y-doped HfO2 films: 12% off on 3 values (mark 20%). This met our marks. That polarisation, against √3 times the remanent one of (111) HfO2 films with Ce, Y or Zr: 2.1 times as large on 5 values (mark 20%); the changes are 46% off; 2 of 2 go the right way. This missed our marks. A remanent value counts only the part of a film that is polar and switches."], "members": [{"member": "n = 0 (Hf32O64)", "r²SCAN+rVV10": 57.9, "r²SCAN": 56.1, "PBEsol": 58.3, "LDA": 60.7}, {"member": "n = 1 (Hf30La2O63)", "r²SCAN+rVV10": 49.4, "r²SCAN": 46.9, "PBEsol": 49.4, "LDA": 51.1}, {"member": "n = 2 (Hf28La4O62)", "note": "No value, as the polar phase distorted past our own limits for counting it as that phase, or changed its variant."}], "agreement": {"margin": 0.3, "all methods": {"on_each_member's_sign": {"agree": 2, "disagree": 0}, "on_each_pair's_order": {"agree": 1, "disagree": 0}}, "r²SCAN against r²SCAN+rVV10": {"on_each_member's_sign": {"agree": 2, "disagree": 0}, "on_each_pair's_order": {"agree": 1, "disagree": 0}, "mean_difference": -2.15, "mean_absolute_difference_as_percent_of_the_mean_size": 4.0, "mean_absolute_difference_in_changes_between_members_as_percent_of_their_mean_size": 8.2}, "PBEsol against r²SCAN+rVV10": {"on_each_member's_sign": {"agree": 2, "disagree": 0}, "on_each_pair's_order": {"agree": 1, "disagree": 0}, "mean_difference": 0.2, "mean_absolute_difference_as_percent_of_the_mean_size": 0.4, "mean_absolute_difference_in_changes_between_members_as_percent_of_their_mean_size": 4.7}, "LDA against r²SCAN+rVV10": {"on_each_member's_sign": {"agree": 2, "disagree": 0}, "on_each_pair's_order": {"agree": 1, "disagree": 0}, "mean_difference": 2.25, "mean_absolute_difference_as_percent_of_the_mean_size": 4.2, "mean_absolute_difference_in_changes_between_members_as_percent_of_their_mean_size": 12.9}}}, {"quantity": "the polarisation that reverses across the cation planes, in μC/cm²", "methods_and_checks": ["DFT, from structures that the learned potential PET-MAD proposed. Each semilocal functional has its own relaxations, and any other method is a single point on those of r²SCAN+rVV10. A film is a bulk cell, strained from its own composition's stress-free polar phase. The nearest checks against measurements follow, for r²SCAN+rVV10. The polarisation by the tetragonal route, against spontaneous ones inferred from Y-doped HfO2 films: 12% off on 3 values (mark 20%). This met our marks. That polarisation, against √3 times the remanent one of (111) HfO2 films with Ce, Y or Zr: 2.1 times as large on 5 values (mark 20%); the changes are 46% off; 2 of 2 go the right way. This missed our marks. A remanent value counts only the part of a film that is polar and switches."], "members": [{"member": "n = 0 (Hf32O64)", "r²SCAN+rVV10": 66.3, "r²SCAN": 67.5, "PBEsol": 66.0, "LDA": 65.7}, {"member": "n = 1 (Hf30La2O63)", "r²SCAN+rVV10": 64.3, "r²SCAN": 66.4, "PBEsol": 65.0, "LDA": 64.5}, {"member": "n = 2 (Hf28La4O62)", "note": "No value, as the polar phase distorted past our own limits for counting it as that phase, or changed its variant."}], "agreement": {"margin": 0.3, "all methods": {"on_each_member's_sign": {"agree": 2, "disagree": 0}, "on_each_pair's_order": {"agree": 1, "disagree": 0}}, "r²SCAN against r²SCAN+rVV10": {"on_each_member's_sign": {"agree": 2, "disagree": 0}, "on_each_pair's_order": {"agree": 1, "disagree": 0}, "mean_difference": 1.65, "mean_absolute_difference_as_percent_of_the_mean_size": 2.5, "mean_absolute_difference_in_changes_between_members_as_percent_of_their_mean_size": 45.0}, "PBEsol against r²SCAN+rVV10": {"on_each_member's_sign": {"agree": 2, "disagree": 0}, "on_each_pair's_order": {"agree": 1, "disagree": 0}, "mean_difference": 0.2, "mean_absolute_difference_as_percent_of_the_mean_size": 0.8, "mean_absolute_difference_in_changes_between_members_as_percent_of_their_mean_size": 50.0}, "LDA against r²SCAN+rVV10": {"on_each_member's_sign": {"agree": 2, "disagree": 0}, "on_each_pair's_order": {"agree": 1, "disagree": 0}, "mean_difference": -0.2, "mean_absolute_difference_as_percent_of_the_mean_size": 0.6, "mean_absolute_difference_in_changes_between_members_as_percent_of_their_mean_size": 40.0}}}]}